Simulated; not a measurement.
{"material": "amorphous SiO₂/largely crystalline HfO₂ with an oxide layer of 50% Ac and 50% Ge", "family": "dipole layers between amorphous silica and largely crystalline hafnia", "design": {"dopant": "Ge", "codopant": "Ac", "share": 50}, "added_cations_1e14_per_cm2": {"Ac": 3.63, "Ge": 3.63}, "method": "Learned potentials made this structure. NEP89 quenched the two films, and PET-MAD relaxed them, and then, with every mass set to 25 u, melted the middle of the stack at 5000 K, held it at 3200 K for 4.5 ps, cooled it to 1400 K in 9 ps and then to 100 K, and relaxed it. r²SCAN at 500 eV (PAW, Γ point, dipole correction) then relaxed it for up to 12 steps, towards 0.12 eV/Å. Atoms tagged 0 stayed where the potentials put them, and those tagged 2 moved as one body. The undoped stacks' and crystalline oxides' values were calculated beforehand in the DFT code, with the same PAW files. A threshold shift is the vacuum step of a blank, which is the same stack with a layer of HfO₂, less this stack's.", "check_against_measurements": "This method missed its check: for six elements, differences between mean shifts were 0.32 V off, where 0.25 was allowed and predicting no change gives 0.44. That supports a large change's direction, and not its size. The other quantities are unchecked. No measured shift was compared for Ac. No measured shift was compared for Ge.", "limits": "There is no silicon channel, gate metal or fixed charge, and the layer was put at the interface by hand. The potentials have no explicit long-range electrostatics. PET-MAD's energies favour large dipoles more than r²SCAN's do, so it probably exaggerates differences between layers. The slab's free faces can set its gap. The melt's height is fixed by an assumed volume for each oxide, which the added thickness mostly repeats.", "note": "This is one small glass. Its step scatters from glass to glass by 0.6 to 1.2 V, depending on the layer, so only the mean of many is a prediction. A state's shares are as the DFT code divides it among the atoms, and another division would give other shares.", "zero_of_the_shifts": "The blank only adds HfO₂ to HfO₂, which should shift nothing, yet its vacuum step lies 0.26 ± 0.05 V from that of the stack with no layer, for an unknown cause. So the zero of these shifts is unsure by about that much, and those from the blank were mostly more negative than the measured ones.", "threshold_shift_of_all_cells_V": {"mean": -0.442, "standard_error": 0.082, "cells": 124, "mean_from_the_stack_with_no_layer": -0.177}, "r2SCAN": {"vacuum_step_hafnia_less_silica_eV": -1.126, "slab_gap_eV": 4.03, "highest_filled_state_shares": {"O": 0.94, "Si": 0.02, "Hf": 0.01, "Ge": 0.01, "Ac": 0.02}, "lowest_empty_state_shares": {"O": 0.59, "Si": 0.03, "Hf": 0.21, "Ge": 0.13, "Ac": 0.04}, "threshold_shift_V": -0.492, "largest_force_left_eV_per_angstrom": 0.106, "dopants": {"Ac": {"effective_coordination_number": 6.09, "oxygen_bond_angstrom": 2.535, "share_of_its_oxygens_on_Si": 0.25, "share_of_its_oxygens_on_Hf": 0.55}, "Ge": {"effective_coordination_number": 4.12, "oxygen_bond_angstrom": 1.776, "share_of_its_oxygens_on_Si": 0.12, "share_of_its_oxygens_on_Hf": 0.62}}, "Si_O_Si_bridges": 45, "oxygens_on_one_Si": 6, "O_O_bonds": 0}, "structure_from_the_learned_potentials": {"cell_angstrom": [10.5, 10.5, 30.0], "elements": "O O O O Si O Si O O O O O Si O O Si Si Si O Si Si O O O Si O Si O O Si O O O Si O O O O O Si Si O O Si O O O O O Si Si O O O O O O Si Si O Si O O O Si Si O O Si O O Si O O Hf Hf O O O O O O O O O Hf Hf O Hf O Hf Hf Hf Hf O O Hf O Hf O O O O O O O O Hf Hf O Hf Hf Hf O O O Hf O O O O O O Hf O Hf O O O O O O Hf Hf O O O Hf O O O O Hf Hf O Ge Ac Ac O O O Ac Ge O O O O Ac O O O O O Ge Ge O", "tags": "1011000011011110101110010000111011011111000100010111010000001110010100101121121211222112121112222122121112122222112222212112111112122121111222121111111111111111111111", "positions_angstrom": [[3.775, 8.093, 10.544], [8.443, 6.073, 8.022], [6.042, 5.649, 13.12], [4.911, 10.301, 11.672], [9.724, 2.888, 8.504], [2.887, 0.908, 8.208], [4.263, 3.494, 7.176], [10.034, 6.24, 6.012], [0.953, 9.327, 10.188], [2.513, 10.326, 16.029], [4.219, 4.968, 6.509], [9.266, 6.46, 10.618], [3.644, 1.753, 9.334], [4.79, 5.729, 10.745], [0.549, 6.04, 12.54], [7.697, 0.242, 6.033], [1.962, 2.012, 12.044], [8.454, 5.959, 6.389], [6.878, 1.73, 11.106], [1.829, 5.195, 11.96], [4.772, 5.138, 12.263], [3.634, 6.554, 8.371], [2.22, 6.694, 6.206], [1.478, 3.584, 11.962], [1.938, 1.7, 7.122], [7.77, 4.581, 5.799], [6.352, 8.117, 6.293], [4.83, 7.526, 6.149], [7.666, 4.298, 10.059], [5.94, 0.517, 10.594], [8.672, 3.212, 12.247], [3.028, 2.708, 6.42], [8.926, 8.819, 9.204], [8.795, 5.37, 9.472], [8.655, 2.882, 7.316], [9.097, 2.067, 9.773], [4.57, 8.322, 13.202], [4.867, 3.508, 12.234], [2.87, 1.736, 10.738], [8.089, 2.852, 10.823], [7.491, 9.409, 8.676], [9.236, 10.458, 5.59], [0.541, 7.594, 8.107], [0.912, 9.651, 11.77], [6.641, 9.567, 5.561], [3.904, 3.24, 8.768], [10.012, 4.357, 9.138], [6.828, 9.773, 10.101], [6.643, 8.289, 7.876], [3.596, 6.557, 9.985], [7.25, 6.242, 14.092], [0.082, 8.973, 15.54], [7.672, 0.173, 7.667], [10.248, 8.57, 12.26], [0.144, 10.117, 7.875], [0.609, 8.67, 5.706], [5.844, 3.1, 7.005], [0.024, 8.908, 8.955], [0.727, 7.261, 6.507], [7.322, 1.73, 5.481], [9.752, 6.966, 12.107], [1.459, 6.832, 16.302], [2.203, 5.852, 10.506], [1.306, 0.767, 5.95], [0.179, 10.134, 6.244], [3.917, 8.975, 11.9], [0.671, 2.4, 7.922], [8.452, 6.877, 13.094], [3.73, 6.478, 6.773], [7.495, 7.1, 5.747], [5.074, 1.041, 9.38], [7.357, 3.101, 6.388], [10.289, 1.876, 20.931], [5.728, 3.92, 18.362], [7.398, 7.145, 24.091], [5.988, 3.669, 20.314], [3.877, 5.531, 17.136], [8.546, 1.895, 24.519], [4.914, 3.436, 15.022], [8.872, 3.647, 22.706], [7.392, 9.05, 20.496], [10.45, 8.814, 20.95], [3.295, 5.392, 24.516], [0.898, 3.642, 22.513], [0.859, 8.895, 24.471], [6.192, 0.232, 20.419], [1.99, 1.279, 17.158], [8.547, 8.893, 24.519], [0.394, 3.678, 20.281], [6.146, 3.647, 22.506], [8.254, 8.912, 18.579], [8.575, 1.744, 18.184], [4.299, 7.529, 19.399], [7.398, 3.645, 24.092], [3.301, 8.899, 24.515], [6.105, 8.897, 24.46], [4.737, 8.897, 22.985], [0.081, 5.904, 18.181], [9.989, 8.896, 22.997], [3.3, 1.896, 24.515], [4.218, 1.427, 17.422], [3.617, 3.645, 22.698], [10.481, 1.272, 16.633], [3.221, 5.455, 12.848], [2.362, 6.824, 19.307], [3.622, 7.146, 22.706], [5.29, 9.79, 15.706], [4.737, 1.897, 22.985], [7.401, 0.144, 24.092], [0.856, 1.897, 24.473], [9.989, 1.896, 22.998], [2.151, 3.644, 24.096], [0.442, 0.119, 20.301], [7.263, 1.931, 19.759], [8.87, 7.148, 22.7], [6.101, 5.396, 24.463], [2.151, 7.145, 24.096], [6.148, 7.144, 22.504], [0.9, 7.148, 22.512], [8.792, 7.166, 19.583], [3.621, 0.148, 22.699], [5.075, 5.626, 20.744], [8.798, 0.453, 14.353], [2.156, 0.145, 24.097], [8.745, 7.526, 16.944], [7.08, 6.834, 20.65], [7.568, 4.912, 20.24], [2.047, 4.062, 19.4], [4.977, 1.87, 20.867], [0.853, 5.4, 24.464], [4.008, 8.814, 17.86], [8.543, 5.398, 24.515], [4.734, 5.395, 22.987], [4.428, 3.565, 16.923], [6.105, 1.898, 24.459], [4.717, 8.939, 20.723], [10.242, 5.419, 20.905], [2.0, 5.28, 17.8], [6.256, 7.201, 18.845], [8.874, 0.145, 22.706], [0.899, 0.144, 22.516], [6.148, 0.145, 22.506], [0.359, 7.112, 19.965], [9.985, 5.399, 22.991], [2.9, 1.859, 13.394], [4.915, 10.282, 17.31], [7.795, 2.758, 14.358], [8.088, 5.232, 17.689], [6.634, 7.452, 14.919], [2.391, 3.33, 16.877], [9.707, 3.286, 18.69], [3.27, 8.246, 15.353], [9.652, 10.441, 15.779], [7.858, 5.102, 15.047], [0.163, 8.602, 18.396], [5.853, 1.325, 13.774], [8.33, 10.31, 16.945], [6.748, 9.502, 13.868], [9.232, 0.085, 19.274], [7.744, 2.803, 16.771], [6.279, 10.202, 18.432], [2.376, 9.287, 12.407], [1.781, 0.688, 19.011], [4.549, 2.44, 13.604], [0.015, 7.704, 16.867], [0.828, 0.786, 12.076]]}, "structure_after_r2SCAN": {"cell_angstrom": [10.5, 10.5, 30.0], "elements": "O O O O Si O Si O O O O O Si O O Si Si Si O Si Si O O O Si O Si O O Si O O O Si O O O O O Si Si O O Si O O O O O Si Si O O O O O O Si Si O Si O O O Si Si O O Si O O Si O O Hf Hf O O O O O O O O O Hf Hf O Hf O Hf Hf Hf Hf O O Hf O Hf O O O O O O O O Hf Hf O Hf Hf Hf O O O Hf O O O O O O Hf O Hf O O O O O O Hf Hf O O O Hf O O O O Hf Hf O Ge Ac Ac O O O Ac Ge O O O O Ac O O O O O Ge Ge O", "tags": "1011000011011110101110010000111011011111000100010111010000001110010100101121121211222112121112222122121112122222112222212112111112122121111222121111111111111111111111", "positions_angstrom": [[3.729, 8.034, 10.527], [8.443, 6.073, 8.022], [6.098, 5.456, 12.996], [4.892, 10.223, 11.68], [9.724, 2.888, 8.504], [2.887, 0.908, 8.208], [4.263, 3.494, 7.176], [10.034, 6.24, 6.012], [0.942, 9.311, 10.19], [2.046, 10.363, 15.862], [4.219, 4.968, 6.509], [9.25, 6.427, 10.617], [3.633, 1.754, 9.343], [4.772, 5.648, 10.706], [0.566, 5.962, 12.53], [7.697, 0.242, 6.033], [1.936, 1.936, 12.04], [8.454, 5.959, 6.389], [6.896, 1.702, 11.132], [1.833, 5.108, 11.94], [4.764, 5.021, 12.213], [3.634, 6.554, 8.371], [2.22, 6.694, 6.206], [1.457, 3.507, 11.983], [1.938, 1.7, 7.122], [7.77, 4.581, 5.799], [6.352, 8.117, 6.293], [4.83, 7.526, 6.149], [7.633, 4.262, 9.984], [5.933, 0.49, 10.642], [8.732, 3.258, 12.147], [3.028, 2.708, 6.42], [8.925, 8.816, 9.197], [8.778, 5.351, 9.467], [8.655, 2.882, 7.316], [9.087, 2.04, 9.738], [4.48, 8.164, 13.172], [4.781, 3.389, 12.182], [2.794, 1.689, 10.699], [8.08, 2.837, 10.777], [7.491, 9.409, 8.676], [9.236, 10.458, 5.59], [0.541, 7.594, 8.107], [0.879, 9.601, 11.773], [6.641, 9.567, 5.561], [3.904, 3.24, 8.768], [10.012, 4.357, 9.138], [6.812, 9.767, 10.088], [6.643, 8.289, 7.876], [3.577, 6.494, 9.98], [7.26, 6.021, 14.042], [-0.04, 8.628, 15.606], [7.672, 0.173, 7.667], [10.277, 8.468, 12.264], [0.144, 10.117, 7.875], [0.609, 8.67, 5.706], [5.844, 3.1, 7.005], [0.024, 8.908, 8.955], [0.727, 7.261, 6.507], [7.322, 1.73, 5.481], [9.752, 6.872, 12.119], [1.269, 6.494, 16.267], [2.189, 5.762, 10.478], [1.306, 0.767, 5.95], [0.179, 10.134, 6.244], [3.901, 8.893, 11.888], [0.671, 2.4, 7.922], [8.486, 6.728, 13.119], [3.73, 6.478, 6.773], [7.495, 7.1, 5.747], [5.06, 1.052, 9.445], [7.357, 3.101, 6.388], [9.905, 1.419, 20.832], [5.518, 3.522, 18.284], [7.03, 6.705, 23.991], [5.697, 3.28, 20.246], [3.646, 5.24, 17.452], [8.178, 1.455, 24.419], [4.651, 3.372, 15.031], [8.504, 3.207, 22.606], [7.062, 8.662, 20.351], [10.041, 8.411, 20.871], [2.928, 4.952, 24.416], [0.53, 3.202, 22.413], [0.491, 8.455, 24.372], [5.891, -0.144, 20.314], [1.615, 1.163, 17.15], [8.179, 8.453, 24.419], [0.014, 3.22, 20.191], [5.779, 3.207, 22.406], [7.953, 8.505, 18.445], [8.208, 1.379, 18.044], [3.916, 7.11, 19.123], [7.03, 3.205, 23.992], [2.934, 8.459, 24.415], [5.738, 8.457, 24.36], [4.37, 8.457, 22.886], [-0.235, 5.595, 18.058], [9.622, 8.456, 22.897], [2.933, 1.456, 24.415], [3.833, 1.193, 17.425], [3.25, 3.205, 22.598], [10.085, 1.004, 16.656], [3.224, 5.374, 12.813], [1.977, 6.435, 19.315], [3.254, 6.706, 22.606], [4.77, 9.601, 15.638], [4.369, 1.457, 22.885], [7.033, -0.296, 23.992], [0.489, 1.457, 24.374], [9.621, 1.456, 22.898], [1.783, 3.204, 23.996], [0.074, -0.314, 20.156], [6.959, 1.527, 19.706], [8.502, 6.708, 22.601], [5.733, 4.956, 24.363], [1.783, 6.705, 23.996], [5.78, 6.704, 22.404], [0.532, 6.708, 22.412], [8.426, 6.754, 19.484], [3.253, -0.292, 22.599], [4.727, 5.153, 20.658], [8.815, 0.101, 14.231], [1.788, -0.295, 23.997], [8.509, 7.177, 16.852], [6.649, 6.477, 20.514], [7.234, 4.557, 20.21], [1.633, 3.58, 19.253], [4.641, 1.445, 20.774], [0.486, 4.96, 24.364], [3.529, 8.568, 17.769], [8.176, 4.958, 24.415], [4.367, 4.955, 22.888], [4.153, 3.285, 16.908], [5.737, 1.458, 24.359], [4.406, 8.384, 20.591], [9.911, 4.974, 20.805], [1.7, 4.954, 17.759], [5.908, 6.798, 18.669], [8.506, -0.295, 22.606], [0.532, -0.296, 22.416], [5.781, -0.295, 22.406], [-0.018, 6.705, 19.944], [9.617, 4.959, 22.891], [2.897, 1.721, 13.346], [4.477, 10.018, 17.276], [7.986, 2.49, 14.236], [7.762, 4.882, 17.601], [6.571, 7.157, 14.902], [2.091, 3.151, 16.711], [9.304, 2.932, 18.603], [2.677, 8.266, 15.078], [9.475, 10.081, 15.744], [7.867, 4.831, 14.942], [-0.149, 8.235, 18.39], [5.852, 1.282, 13.793], [8.008, 9.877, 16.736], [6.543, 9.317, 14.099], [8.879, -0.299, 19.11], [7.41, 2.433, 16.632], [5.904, 9.896, 18.305], [2.35, 9.238, 12.401], [1.417, 0.389, 18.946], [4.524, 2.36, 13.6], [-0.219, 7.273, 16.878], [0.781, 0.727, 12.082]]}, "run_times": ["melt and quench of 2 cells with the learned potential PET-MAD, 64 runs (166 atoms): 2,563 to 6,130 s each on 4 vCPUs (AMD EPYC, Intel Xeon).", "r²SCAN relaxation, 128 runs (166 atoms): 280 to 3,673 s each on 16 vCPUs (AMD EPYC, Intel Xeon).", "HSE06 single point, 4 runs (166 atoms): 729 to 1,142 s each on 16 vCPUs (AMD EPYC)."]}